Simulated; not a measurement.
{"formula": "Ba6GaN", "space_group": "R-3", "property": "a calculation that gave no result", "of": {"calculation": "the spins' linear response", "settings": {"transition": "Curie", "functional": "r2SCAN"}}, "method": {"name": "the spins' linear response, for the crystal as relaxed in r²SCAN", "program": "dft"}, "notes": ["The remaining notes are on the crystal's structure and ground state.", "r²SCAN can give a metal moments that are too large, or that the real one lacks, and can choose the wrong order."], "caution": "The crystal's structure or ground state is in some doubt; see the notes after the results.", "structure": {"cell": {"a": 7.724, "c": 21.306}, "sites": [["Ba", "18f", 0.0173, 0.3003, 0.4227], ["Ga", "3a", 0, 0, 0], ["N", "3b", 0, 0, 0.5]], "relaxed_in": "r²SCAN", "starting_structure": "a calculated one from the Alexandria database"}, "ground_state": {"method": "r²SCAN", "program": "dft", "energy_above_hull_meV_per_atom": 100, "magnetic_order": "ferromagnetic", "kind_of_order_is_decided_in_this_method": false}, "notes_on_the_results": {"notes": ["The calculation in r²SCAN gave no ordering temperature. In this calculation the moments die, so there is nothing to couple.", "The remaining notes are on the crystal's structure and ground state.", "The magnetic order is undecided, since the states that were compared may fill their orbitals differently.", "In the search of magnetic orders, one start lost its moments as it relaxed, and ended about 12 meV per atom below the ground state that is given, in another structure. So the crystal has a lower form."]}, "run_times": {"this_calculation": ["r²SCAN single point (8 atoms, 50 k-points, spin-polarised, light settings): 24 s on 4 vCPUs (Intel Xeon)."]}}